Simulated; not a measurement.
{"material": "amorphous ZnSnO₃", "defect": "interstitial O", "method": "These results are calculated by density functional theory, in the hybrid HSE06 unless a key names another functional. The film is modelled by 6 periodic cells, with no surface, which were chosen from 8 for a low energy and a wide gap. First the learned potential PET-MAD-S 1.6 quenched them from the melt at about 60 K/ps, with springs to keep hot anions from pairing. r²SCAN then aged each by keeping whichever of over 100 local disturbances lowered it, and r²SCAN+rVV10 relaxed it to zero stress. Plain r²SCAN then relaxed its atoms once more. Each site is a random hollow of a cell. The film only relaxes about the defect, and isn't melted or annealed with it. The search can move the defect by a bond or more, and to another place at each charge. Our plane-wave PAW DFT code relaxed each charge at fixed volume and spin, first in r²SCAN (500 eV) from distorted starts and from the neighbouring charges' structures, and then in HSE06 (450 eV) from the best of those, at the k-point (¼, ¼, ¼), with Γ too for the band edges. Spin–orbit coupling and zero-point motion are left out. Charged cells have Kumagai and Oba's correction, and vertical levels that of Gake et al., both in our own code, with the film's dielectric constants from perturbation theory in r²SCAN, at Γ in one to three of its cells.", "known_error": "In our tests, mostly on vacancies, H and main-group guests in oxides and nitrides, a site's thermodynamic level in HSE06 moved by 0.05 eV in VASP at the same structures (root mean square), by 0.2 in a cell four times as large, and by 0.2 with 60% more starts, which moved a mean of six sites by 0.1. Most hardly moved, and a few by 1 eV or more. Those starts moved HSE06's vertical levels by 0.4 eV, and formation energies in both HSE06 and r²SCAN by 0.2, apart from two sites in Si₃N₄. Where we compared them, HSE06's gaps of such cells lay from about 1.5 eV under measured ones (SiO₂ and AlN) to about 1 over (Nb₂O₅), so whether a level near an edge is in a real film's gap isn't settled.", "check_against_measurements": "In HSE06, eleven vertical levels in amorphous oxides were 0.9 eV from measured absorption, photoemission and detrapping energies (root mean square), which misses our bar of 0.6, though an absorption also has the attraction that these leave out. The error in a change was 1.2 eV, against 2.1 for predicting none. HSE06's thermodynamic levels in two silicate glasses failed against redox potentials in melts: under 80% of pairs were in order, and changes were worse than predicting none. A melt compensates each charge and these cells don't, and the errors follow the defect's charge, by about 1 eV for each unit.", "definitions": "A level is the Fermi level at which two relaxed charges are equal in energy, whatever barrier lies between them. A vertical level keeps the atoms of its first charge, and has no attraction between electron and hole. Each method's edges are its own highest filled and lowest empty levels of the same cell with nothing added. They can be tail states, and they and the film's own traps can lie on the miscoordinated atoms that a fast quench leaves. U is the level at which a charge gains an electron less that at which it loses one. It is given only at sites where every carrier is on or beside the defect, so its mean needn't be the difference of the mean levels. A carrier counts as spread if under about half of it lies in a sphere of 15 atoms' volume. So small a cell can't hold a shallow, hydrogen-like state. A state with no unpaired electron is spin-restricted. Each method has its own state of each charge, which is the lowest that it found, except that one with a spread carrier has to be 0.7 eV lower to count, and one with a carrier trapped elsewhere 0.5 eV. Charges that weren't tried can be lower, as the film itself can trap further carriers. A bond is any contact within 0.45 Å of the covalent radii's sum that no third atom bridges at over 80°. Formation energies have the Fermi level at the method's own valence edge, and exchange atoms with O₂ molecules. They leave out what the glass itself gained, where undoing the defect shows a gain. An atom's spin or share is that in its Voronoi cell.", "charges_tried": ["+1", "0", "−1", "−2"], "site": "3 of 6", "place_angstrom": [7.13, 9.64, 2.18], "the_host_cells_atoms_by_number_of_bonds_in_r2scan": {"O": {"2": 1, "3": 41, "4": 21}, "Sn": {"5": 8, "6": 13}, "Zn": {"3": 1, "4": 14, "5": 4, "6": 2}}, "structure_before_relaxing_made_from_the_r2scan_host": {"lattice_angstrom": [[10.747, 0.144, -0.182], [0.147, 10.526, 0.049], [-0.184, 0.046, 11.18]], "positions_angstrom": {"O1": [6.82, 2.32, 3.03], "O2": [4.35, 3.52, 1.99], "O3": [1.56, 0.94, 6.04], "O4": [7.08, 4.97, 2.16], "O5": [7.14, 5.18, 10.19], "O6": [6.42, 7.55, 11.11], "O7": [0.71, 6.9, 3.34], "O8": [3.23, 8.12, 7.2], "O9": [0.74, 7.63, 8.94], "O10": [10.51, 2.65, 7.23], "O11": [6.97, 9.9, 4.93], "O12": [10.38, 9.88, 4.13], "O13": [8.14, 3.71, 7.45], "O14": [9.22, 7.09, 1.08], "O15": [3.57, 2.72, 4.44], "O16": [8.65, 7.45, 4.79], "O17": [3.98, 8.42, 2.37], "O18": [5.56, 3.56, 8.51], "O19": [9.0, 10.28, 1.5], "O20": [3.34, 8.8, 10.35], "O21": [5.9, 2.5, 5.88], "O22": [1.92, 6.29, 5.55], "O23": [2.6, 9.15, 4.46], "O24": [1.3, 2.21, 9.91], "O25": [6.49, 4.95, 4.73], "O26": [5.84, 9.94, 0.78], "O27": [9.66, 2.1, 3.39], "O28": [3.05, 2.8, 7.58], "O29": [10.32, 4.84, 9.75], "O30": [8.89, 2.28, 9.84], "O31": [3.14, 5.52, 3.11], "O32": [10.57, 8.87, 6.55], "O33": [1.15, 9.35, 1.92], "O34": [1.94, 5.27, 8.32], "O35": [4.54, 6.24, 0.67], "O36": [6.33, 1.92, 11.17], "O37": [4.6, 0.31, 3.54], "O38": [4.3, 4.94, 6.59], "O39": [1.01, 3.81, 4.9], "O40": [1.94, 10.29, 8.63], "O41": [1.55, 3.63, 1.38], "O42": [9.92, 10.72, 8.69], "O43": [3.38, 4.0, 10.57], "O44": [7.91, 9.71, 10.26], "O45": [10.13, 5.88, 6.5], "O46": [10.47, 9.08, 10.67], "O47": [4.6, 10.59, 6.8], "O48": [6.67, 6.29, 7.18], "O49": [10.79, 1.36, 0.62], "O50": [6.79, 7.93, 2.67], "O51": [8.1, 8.82, 7.16], "O52": [8.65, 0.95, 5.89], "O53": [4.24, 0.82, 9.42], "O54": [1.63, 6.42, 0.53], "O55": [9.17, 5.02, 3.72], "O56": [5.76, 8.98, 8.79], "O57": [9.34, 3.94, 0.85], "O58": [4.66, 6.38, 8.94], "O59": [1.47, 1.1, 3.34], "O60": [4.83, 7.46, 4.8], "O61": [6.83, 0.99, 8.24], "O62": [3.39, 1.13, 1.27], "O63": [8.62, 7.1, 9.06], "Sn64": [8.69, 1.75, 7.75], "Sn65": [4.8, 8.21, 0.55], "Sn66": [8.45, 3.46, 2.54], "Sn67": [10.47, 0.45, 2.45], "Sn68": [0.3, 7.62, 1.49], "Sn69": [7.52, 6.29, 3.62], "Sn70": [10.86, 5.73, 4.62], "Sn71": [1.47, 1.63, 7.98], "Sn72": [6.08, 0.25, 10.08], "Sn73": [10.66, 3.22, 10.93], "Sn74": [2.84, 7.24, 4.0], "Sn75": [9.73, 8.71, 8.5], "Sn76": [3.09, 5.03, 1.15], "Sn77": [2.69, 2.49, 2.64], "Sn78": [3.8, 9.54, 8.42], "Sn79": [9.28, 0.36, 10.7], "Sn80": [6.56, 6.97, 9.16], "Sn81": [8.96, 9.43, 5.39], "Sn82": [5.5, 9.03, 3.79], "Sn83": [6.33, 4.29, 6.68], "Sn84": [3.76, 4.58, 8.67], "Zn85": [6.49, 9.94, 7.06], "Zn86": [1.63, 7.0, 7.34], "Zn87": [8.45, 6.78, 6.69], "Zn88": [1.22, 9.57, 5.7], "Zn89": [3.29, 12.52, 10.73], "Zn90": [3.48, 0.83, 5.2], "Zn91": [1.49, 9.11, 10.17], "Zn92": [2.88, 10.1, 2.59], "Zn93": [0.2, 2.08, 5.11], "Zn94": [7.9, 8.67, 1.0], "Zn95": [4.91, 1.86, 7.58], "Zn96": [9.08, 5.74, -0.34], "Zn97": [4.62, 6.89, 6.7], "Zn98": [2.78, 4.05, 5.71], "Zn99": [1.08, 5.97, 9.87], "Zn100": [5.31, 3.67, 3.74], "Zn101": [6.99, 3.27, 9.94], "Zn102": [7.03, 1.41, 4.76], "Zn103": [5.46, 1.4, 1.66], "Zn104": [10.04, 4.49, 7.8], "Zn105": [6.26, 5.5, 0.57], "O106": [7.13, 9.64, 2.18]}}, "gap_in_hse06_ev": 2.51, "gap_in_r2scan_ev": 1.28, "levels": [{"charges": "+1/0", "above_valence_edge_in_hse06_ev": 0.88, "below_conduction_edge_in_hse06_ev": 1.63, "above_valence_edge_in_r2scan_ev": 0.02}, {"charges": "0/−1", "above_valence_edge_in_hse06_ev": 2.38, "below_conduction_edge_in_hse06_ev": 0.13, "above_valence_edge_in_r2scan_ev": 0.98}, {"charges": "−1/−2", "above_valence_edge_in_hse06_ev": 1.4, "below_conduction_edge_in_hse06_ev": 1.11, "above_valence_edge_in_r2scan_ev": 0.72}, {"charges": "0/−2", "above_valence_edge_in_hse06_ev": 1.89, "below_conduction_edge_in_hse06_ev": 0.62, "above_valence_edge_in_r2scan_ev": 0.85}], "vertical_levels": [{"from_charge": "+1", "to_charge": "0", "above_valence_edge_in_hse06_ev": 2.57, "below_conduction_edge_in_hse06_ev": -0.07, "notes_on_hse06": ["Here it lies within the conduction band."]}, {"from_charge": "−1", "to_charge": "−2", "above_valence_edge_in_hse06_ev": 2.73, "below_conduction_edge_in_hse06_ev": -0.23, "notes_on_hse06": ["Here it lies within the conduction band."]}, {"from_charge": "−2", "to_charge": "−1", "above_valence_edge_in_hse06_ev": 0.48, "below_conduction_edge_in_hse06_ev": 2.03}], "u_by_charge_in_hse06_ev": {"0": 1.5, "−1": -0.98}, "states_in_hse06": [{"charge": "+1", "unpaired_electrons": 1, "carriers": "on or beside the defect", "lowest_of_the_charges_tried_at_fermi_levels": "below 0.88 eV", "formation_energy_in_hse06_ev": 0.18, "formation_energy_in_r2scan_ev": 0.9, "correction_included_in_hse06_ev": 0.15, "bonds_of_the_added_O": "O at 1.30, Zn at 2.20, Sn at 2.41 Å", "O_atoms_that_moved_over_1.2_angstrom_and_may_have_moved_the_defect": 1, "new_bonds_between_anions": ["O26–O106 at 1.30 Å"], "atoms_with_most_spin": [{"atom": "O106", "spin": 0.53}, {"atom": "O26", "spin": 0.4, "from_the_added_atom_angstrom": 1.3, "bonds": "O at 1.30, Sn at 2.23, Sn at 2.25 Å"}], "other_minima": [{"uncorrected_energy_over_this_in_hse06_ev": -0.22, "unpaired_electrons": 1, "carriers": "some trapped elsewhere in the film"}], "unpaired_electrons_tried_in_either_method": [1, 3], "starts": {"HSE06": 2, "r²SCAN": 15}, "largest_force_ev_per_angstrom": 0.013, "relaxed_positions_of_atoms_that_moved_over_0.15_angstrom": {"O8": [3.37, 8.06, 7.24], "O26": [5.58, 9.94, 0.63], "O35": [4.61, 6.06, 0.86], "O36": [6.34, 2.0, 11.02], "O37": [4.37, 0.23, 3.68], "O44": [7.78, 9.79, 10.39], "O58": [4.69, 6.38, 9.25], "Sn65": [4.64, 7.93, 0.44], "Sn72": [6.1, 0.38, 9.89], "Zn94": [8.0, 8.55, 1.04], "Zn97": [4.72, 6.91, 6.54], "Zn100": [5.29, 3.63, 3.93], "Zn101": [7.13, 3.34, 9.8], "Zn103": [5.6, 2.02, 1.52], "O106": [6.08, 10.38, 1.74]}}, {"charge": "0", "unpaired_electrons": 0, "carriers": "on or beside the defect", "lowest_of_the_charges_tried_at_fermi_levels": "above 0.88 eV and below 1.89 eV", "formation_energy_in_hse06_ev": 1.06, "formation_energy_in_r2scan_ev": 0.92, "bonds_of_the_added_O": "O at 1.44, Zn at 2.14, Sn at 2.28 Å", "new_bonds_between_anions": ["O26–O106 at 1.44 Å"], "other_minima": [{"uncorrected_energy_over_this_in_hse06_ev": 0.35, "unpaired_electrons": 0}], "unpaired_electrons_tried_in_either_method": [0, 2], "starts": {"HSE06": 3, "r²SCAN": 24}, "largest_force_ev_per_angstrom": 0.036, "relaxed_positions_of_atoms_that_moved_over_0.15_angstrom": {"O26": [5.41, 9.94, 0.53], "O35": [4.59, 6.1, 0.78], "O37": [4.39, 0.27, 3.65], "O44": [7.8, 9.77, 10.38], "O58": [4.69, 6.37, 9.18], "O60": [4.84, 7.55, 4.66], "Sn65": [4.65, 8.01, 0.42], "Sn82": [5.55, 9.11, 3.56], "Zn97": [4.73, 6.92, 6.51], "Zn103": [5.55, 1.71, 1.64], "O106": [6.26, 10.18, 1.67]}}, {"charge": "−1", "unpaired_electrons": 1, "carriers": "on or beside the defect", "formation_energy_in_hse06_ev": 3.44, "formation_energy_in_r2scan_ev": 1.91, "correction_included_in_hse06_ev": 0.05, "bonds_of_the_added_O": "Zn at 1.95, Sn at 2.01, Sn at 2.10 Å", "O_atoms_that_moved_over_1.2_angstrom_and_may_have_moved_the_defect": 2, "atoms_with_most_spin": [{"atom": "O11", "spin": 0.49, "from_the_added_atom_angstrom": 2.6, "bonds": "Zn at 2.02, Sn at 2.02, Zn at 2.02 Å"}, {"atom": "O60", "spin": 0.39, "from_the_added_atom_angstrom": 3.9, "bonds": "Zn at 2.03, Sn at 2.06, Sn at 2.12 Å"}], "unpaired_electrons_tried_in_either_method": [1], "starts": {"HSE06": 1, "r²SCAN": 23}, "largest_force_ev_per_angstrom": 0.036, "relaxed_positions_of_atoms_that_moved_over_0.15_angstrom": {"O7": [0.58, 6.98, 3.35], "O11": [5.91, 8.4, 5.79], "O12": [10.47, 10.01, 4.16], "O31": [2.82, 5.53, 3.02], "O60": [4.64, 7.13, 4.49], "Sn74": [2.67, 7.25, 3.9], "Zn87": [8.34, 6.84, 6.57], "Zn97": [4.71, 6.95, 6.51], "O106": [7.3, 10.04, 4.3]}}, {"charge": "−2", "unpaired_electrons": 0, "lowest_of_the_charges_tried_at_fermi_levels": "above 1.89 eV", "formation_energy_in_hse06_ev": 4.83, "formation_energy_in_r2scan_ev": 2.63, "correction_included_in_hse06_ev": 0.31, "bonds_of_the_added_O": "Zn at 1.95, Sn at 2.01, Sn at 2.12 Å", "O_atoms_that_moved_over_1.2_angstrom_and_may_have_moved_the_defect": 2, "unpaired_electrons_tried_in_either_method": [0], "starts": {"HSE06": 2, "r²SCAN": 13}, "largest_force_ev_per_angstrom": 0.013, "relaxed_positions_of_atoms_that_moved_over_0.15_angstrom": {"O2": [4.31, 3.67, 2.0], "O7": [0.56, 7.03, 3.36], "O11": [5.96, 8.53, 5.92], "O12": [10.46, 10.06, 4.19], "O17": [3.77, 8.43, 2.26], "O31": [2.64, 5.45, 2.98], "O37": [4.61, 0.18, 3.64], "O47": [4.51, 10.71, 6.9], "O48": [6.73, 6.18, 7.29], "O58": [4.69, 6.35, 9.16], "O60": [4.64, 7.09, 4.36], "Sn74": [2.72, 7.23, 3.82], "Sn82": [5.58, 8.92, 4.03], "Zn87": [8.35, 6.85, 6.58], "Zn93": [0.29, 2.07, 4.99], "Zn97": [4.74, 7.02, 6.36], "Zn103": [5.54, 1.26, 1.72], "O106": [7.36, 10.05, 4.23]}}]}